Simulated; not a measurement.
{"formula": "LuNi2Ge2", "space_group": "I4/mmm", "property": "Bader charges", "method": {"name": "r²SCAN, with Bader's analysis of the density", "program": "our DFT code", "known_error": "In our tests on over 100 crystals, our DFT code's and VASP's mean charges of an element differed by 0.01 e in the median, and by about 0.3 e at most, in perchlorates, where our DFT code's match a calculation with all the electrons."}, "notes": ["A Bader charge is not an oxidation state: in a salt it's usually smaller, and in an alloy it also counts how the atoms share the space.", "Our own script averages the atoms' charges, and gives any maximum of the density on a bond between two like atoms of a non-metal or metalloid to those atoms.", "Electrons between the atoms, as in an electride, count as an atom's unless the density has a maximum there."], "structure": {"cell": {"a": 3.99, "c": 9.678}, "sites": [["Lu", "2a", 0, 0, 0], ["Ni", "4d", 0, 0.5, 0.25], ["Ge", "4e", 0, 0, 0.3727]], "relaxed_in": "r²SCAN", "starting_structure": "a calculated one from the Materials Project"}, "values": {"mean_charges_e": {"Lu": 1.72, "Ni": -0.36, "Ge": -0.5}, "mean_basin_volumes_Å3": {"Lu": 14.7, "Ni": 13.6, "Ge": 17.6}}, "ground_state": {"method": "r²SCAN", "program": "our DFT code", "energy_above_hull_meV_per_atom": 0, "magnetic_order": "none"}, "run_times": {"this_property": ["Our DFT code, r²SCAN single point with Bader charges (5 atoms, 1,125 k-points): 12 s on 4 vCPUs (AMD EPYC)."]}}